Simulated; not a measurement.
{"material": "amorphous SiO₂/largely crystalline HfO₂ with an oxide layer of 50% Hg and 50% Yb", "family": "dipole layers between amorphous silica and largely crystalline hafnia", "design": {"dopant": "Yb", "codopant": "Hg", "share": 50}, "added_cations_1e14_per_cm2": {"Hg": 3.63, "Yb": 3.63}, "method": "Learned potentials made this structure. NEP89 quenched the two films, and PET-MAD relaxed them, and then, with every mass set to 25 u, melted the middle of the stack at 5000 K, held it at 3200 K for 4.5 ps, cooled it to 1400 K in 9 ps and then to 100 K, and relaxed it. r²SCAN in VASP at 420 eV (PAW, Γ point, dipole correction) then relaxed it for up to 12 steps, towards 0.12 eV/Å. Atoms tagged 0 stayed where the potentials put them, and those tagged 2 moved as one body. A threshold shift is the vacuum step of a blank, which is the same stack with a layer of HfO₂, less this stack's. The learned potential is poor for open 4f shells, so it melted Lu in place of Yb, and only the DFT relaxation tells the two apart. There Yb is trivalent, with its 4f electrons held in the core, so their levels are left out of the gap. Our DFT code has no PAW file of Eu, Gd or Yb with 4f in the core, so VASP calculated these cells. The undoped ones are our DFT code's.", "check_against_measurements": "This method missed its check: for six elements, differences between mean shifts were 0.32 V off, where 0.25 was allowed and predicting no change gives 0.44. That supports a large change's direction, and not its size. The other quantities are unchecked. No measured shift was compared for Hg. No measured shift was compared for Yb.", "limits": "There is no silicon channel, gate metal or fixed charge, and the layer was put at the interface by hand. The potentials have no explicit long-range electrostatics. PET-MAD's energies favour large dipoles more than r²SCAN's do, so it probably exaggerates differences between layers. The slab's free faces can set its gap. The melt's height is fixed by an assumed volume for each oxide, which the added thickness mostly repeats.", "note": "This is one small glass. Its step scatters from glass to glass by 0.6 to 1.2 V, depending on the layer, so only the mean of many is a prediction. A state's shares are of its weight inside VASP's PAW spheres, and another division would give other shares.", "zero_of_the_shifts": "The blank only adds HfO₂ to HfO₂, which should shift nothing, yet its vacuum step lies 0.26 ± 0.05 V from that of the stack with no layer, for an unknown cause. So the zero of these shifts is unsure by about that much, and those from the blank were mostly more negative than the measured ones.", "r2SCAN": {"vacuum_step_hafnia_less_silica_eV": 0.174, "slab_gap_eV": 2.203, "highest_filled_state_shares": {"O": 0.93, "Si": 0.0, "Hf": 0.07, "Hg": 0.0, "Yb": 0.0}, "lowest_empty_state_shares": {"O": 0.44, "Si": 0.02, "Hf": 0.05, "Hg": 0.46, "Yb": 0.03}, "threshold_shift_V": -1.14, "largest_force_left_eV_per_angstrom": 0.389, "dopants": {"Hg": {"effective_coordination_number": 2.69, "oxygen_bond_angstrom": 2.121, "share_of_its_oxygens_on_Si": 0.6, "share_of_its_oxygens_on_Hf": 0.5}, "Yb": {"effective_coordination_number": 4.83, "oxygen_bond_angstrom": 2.179, "share_of_its_oxygens_on_Si": 0.36, "share_of_its_oxygens_on_Hf": 0.68}}, "Si_O_Si_bridges": 43, "oxygens_on_one_Si": 10, "O_O_bonds": 0}, "HSE06_on_that_structure": {"slab_gap_eV": 3.317}, "structure_from_the_learned_potentials": {"cell_angstrom": [10.5, 10.5, 29.0], "elements": "O Si Si Si O O O Si O O O O O O O Si O O Si Si O O Si O O Si O O Si O Si O Si O Si O O O Si O O O O O Si Si O O O Si O O O O Si O O Si O O O O O Si O Si O Si Si Si O O O O Hf O O O Hf Hf O Hf O Hf Hf O O Hf O O O O Hf O O O O Hf Hf O O O Hf O O Hf O O O O Hf O Hf Hf O O Hf Hf Hf O O O O O O O O O Hf O O Hf Hf Hf Hf O O O O Hf O O O O Hg O Yb O Hg Yb O O O O O Hg O Hg O Yb O Yb", "tags": "000101011001010100111011011100010111100000010000100101010111101011000101121212111112222212121112122222221121222112121211212212111121221211222111111111111111111111", "positions_angstrom": [[7.743, 0.365, 5.46], [9.655, 6.299, 8.079], [7.18, 1.645, 6.335], [8.094, 6.272, 10.686], [1.966, 5.513, 5.662], [2.584, 3.914, 9.526], [10.245, 7.582, 7.294], [3.0, 9.106, 10.026], [1.805, 0.63, 13.311], [6.762, 8.245, 5.266], [7.498, 1.3, 7.913], [9.634, 0.308, 10.178], [8.402, 5.485, 7.428], [4.596, 8.743, 9.949], [0.429, 5.288, 8.0], [0.871, 1.487, 14.375], [3.124, 0.401, 6.686], [3.268, 7.054, 7.424], [0.838, 7.301, 14.408], [2.362, 1.109, 11.882], [4.481, 7.288, 12.095], [9.973, 4.476, 5.709], [5.174, 7.381, 10.622], [3.217, 2.475, 12.02], [5.882, 6.712, 7.253], [9.382, 5.254, 13.062], [8.224, 10.123, 12.435], [7.145, 10.297, 10.052], [1.796, 0.036, 7.556], [5.55, 1.588, 6.136], [4.544, 6.226, 8.011], [9.819, 2.904, 9.61], [3.195, 3.532, 8.103], [9.168, 6.717, 9.562], [8.839, 3.424, 10.819], [0.425, 8.852, 17.747], [9.945, 4.156, 11.846], [1.057, 1.199, 8.451], [6.973, 10.341, 8.462], [4.412, 6.795, 5.126], [4.245, 4.676, 7.629], [9.366, 8.758, 5.274], [4.045, 2.17, 8.212], [2.589, 5.522, 12.238], [7.913, 9.271, 5.855], [8.308, 4.665, 6.031], [7.144, 5.593, 5.227], [2.264, 9.379, 8.602], [1.07, 1.745, 11.047], [2.872, 6.86, 5.847], [5.365, 10.351, 8.104], [4.685, 6.217, 9.616], [7.734, 9.245, 7.503], [6.784, 7.227, 10.686], [6.051, 6.814, 5.641], [8.071, 2.077, 11.351], [7.751, 3.126, 6.005], [8.255, 0.417, 11.073], [7.98, 0.211, 16.355], [2.301, 7.844, 10.783], [8.74, 6.467, 12.151], [1.903, 3.441, 7.091], [8.26, 4.492, 13.859], [0.908, 4.65, 6.568], [7.805, 4.64, 10.474], [2.826, 7.1, 12.161], [0.64, 10.018, 6.585], [0.274, 8.526, 6.094], [4.538, 0.976, 7.254], [0.14, 1.484, 9.724], [1.712, 7.989, 5.456], [9.821, 1.03, 14.282], [0.831, 5.678, 18.022], [2.225, 5.751, 22.053], [10.215, 2.401, 19.636], [10.198, 2.256, 21.846], [6.046, 7.891, 14.921], [2.226, 9.252, 22.055], [2.192, 4.187, 18.477], [4.765, 5.613, 19.776], [3.634, 3.862, 19.82], [10.27, 5.846, 19.724], [3.434, 1.09, 19.142], [3.691, 9.25, 23.453], [6.356, 0.507, 22.351], [7.471, 2.259, 22.054], [4.943, 5.757, 21.869], [6.356, 7.505, 22.351], [8.611, 2.022, 18.519], [4.986, 0.504, 23.826], [3.106, 6.205, 18.821], [7.802, 4.007, 23.87], [10.291, 9.123, 19.653], [6.166, 3.98, 20.2], [0.982, 4.062, 20.212], [7.468, 9.257, 22.056], [4.328, 0.926, 16.155], [3.691, 2.25, 23.453], [8.948, 2.256, 23.434], [10.24, 7.506, 23.8], [7.8, 0.508, 23.869], [10.196, 5.755, 21.846], [3.69, 5.751, 23.451], [4.943, 9.256, 21.87], [8.974, 7.352, 19.642], [2.678, 1.032, 17.342], [2.543, 7.5, 23.869], [2.908, 9.436, 17.246], [2.543, 4.001, 23.869], [4.986, 7.502, 23.826], [1.111, 0.501, 22.334], [5.508, 5.249, 17.99], [2.21, 7.511, 17.493], [1.111, 4.0, 22.331], [5.958, 2.136, 14.322], [2.543, 0.5, 23.874], [5.816, 6.102, 16.137], [8.948, 5.754, 23.433], [5.163, 2.892, 16.074], [6.801, 4.104, 16.202], [10.242, 4.002, 23.802], [9.069, 4.302, 19.458], [10.239, 0.505, 23.802], [4.986, 4.004, 23.827], [6.058, 7.228, 20.128], [4.944, 2.257, 21.87], [6.304, 0.761, 20.151], [6.04, 9.385, 17.897], [7.233, 0.58, 18.177], [1.001, 7.557, 20.198], [2.226, 2.249, 22.055], [7.251, 7.97, 18.751], [1.11, 7.502, 22.331], [8.947, 9.255, 23.434], [4.897, 2.162, 19.816], [7.47, 5.756, 22.054], [2.04, 7.8, 13.385], [8.448, 9.692, 19.004], [7.801, 7.505, 23.868], [6.356, 4.006, 22.352], [10.196, 9.255, 21.846], [7.406, 6.805, 17.208], [1.096, 2.446, 18.183], [5.927, 2.273, 17.946], [2.538, 4.354, 14.691], [1.21, 0.868, 15.853], [4.819, 9.26, 16.239], [1.03, 3.076, 14.068], [7.214, 8.883, 13.64], [1.718, 3.929, 11.31], [4.201, 7.232, 16.648], [1.645, 6.813, 15.727], [0.454, 0.506, 20.098], [10.25, 8.427, 14.701], [0.163, 5.916, 13.788], [8.157, 2.346, 14.478], [2.946, 10.42, 10.989], [5.221, 3.301, 12.716], [3.275, 3.16, 17.006], [9.937, 9.978, 16.04], [4.553, 4.692, 15.087], [7.336, 3.992, 18.316]]}, "structure_after_r2SCAN": {"cell_angstrom": [10.5, 10.5, 29.0], "elements": "O Si Si Si O O O Si O O O O O O O Si O O Si Si O O Si O O Si O O Si O Si O Si O Si O O O Si O O O O O Si Si O O O Si O O O O Si O O Si O O O O O Si O Si O Si Si Si O O O O Hf O O O Hf Hf O Hf O Hf Hf O O Hf O O O O Hf O O O O Hf Hf O O O Hf O O Hf O O O O Hf O Hf Hf O O Hf Hf Hf O O O O O O O O O Hf O O Hf Hf Hf Hf O O O O Hf O O O O Hg O Yb O Hg Yb O O O O O Hg O Hg O Yb O Yb", "tags": "000101011001010100111011011100010111100000010000100101010111101011000101121212111112222212121112122222221121222112121211212212111121221211222111111111111111111111", "positions_angstrom": [[7.743, 0.365, 5.46], [9.655, 6.299, 8.079], [7.18, 1.645, 6.335], [8.21, 6.3, 10.73], [1.966, 5.513, 5.662], [2.584, 3.867, 9.557], [10.245, 7.582, 7.294], [3.059, 8.982, 9.95], [2.114, 0.501, 13.304], [6.762, 8.245, 5.266], [7.498, 1.3, 7.913], [9.682, 0.331, 10.098], [8.402, 5.485, 7.428], [4.661, 8.645, 9.844], [0.429, 5.288, 8.0], [1.384, 1.444, 14.468], [3.124, 0.401, 6.686], [3.268, 7.054, 7.424], [1.132, 7.252, 14.481], [2.479, 0.945, 11.815], [4.554, 7.301, 12.066], [9.973, 4.476, 5.709], [5.26, 7.331, 10.602], [3.458, 2.254, 11.797], [5.882, 6.712, 7.253], [9.532, 5.366, 13.135], [8.494, 10.12, 12.393], [7.188, 10.324, 10.059], [1.796, 0.036, 7.556], [5.55, 1.588, 6.136], [4.544, 6.226, 8.011], [9.973, 2.961, 9.73], [3.195, 3.532, 8.103], [9.21, 6.753, 9.55], [8.962, 3.441, 10.933], [1.191, 8.589, 17.722], [10.054, 4.138, 12.012], [1.057, 1.199, 8.451], [6.973, 10.341, 8.462], [4.412, 6.795, 5.126], [4.245, 4.676, 7.629], [9.366, 8.758, 5.274], [4.045, 2.17, 8.212], [2.692, 5.497, 12.294], [7.913, 9.271, 5.855], [8.308, 4.665, 6.031], [7.144, 5.593, 5.227], [2.264, 9.379, 8.602], [1.174, 1.647, 11.089], [2.872, 6.86, 5.847], [5.365, 10.351, 8.104], [4.759, 6.158, 9.608], [7.734, 9.245, 7.503], [6.864, 7.196, 10.716], [6.051, 6.814, 5.641], [8.179, 2.077, 11.368], [7.751, 3.126, 6.005], [8.351, 0.429, 11.053], [8.385, 0.044, 16.277], [2.374, 7.71, 10.699], [8.954, 6.544, 12.14], [1.903, 3.441, 7.091], [8.393, 4.747, 14.015], [0.908, 4.65, 6.568], [7.963, 4.669, 10.563], [2.914, 7.068, 12.127], [0.64, 10.018, 6.585], [0.274, 8.526, 6.094], [4.538, 0.976, 7.254], [0.217, 1.506, 9.756], [1.712, 7.989, 5.456], [10.289, 1.125, 14.484], [1.569, 5.429, 17.954], [2.959, 5.495, 21.974], [10.898, 2.155, 19.598], [10.932, 2.0, 21.767], [6.768, 7.647, 15.012], [2.96, 8.996, 21.977], [2.9, 3.929, 18.454], [5.492, 5.342, 19.69], [4.348, 3.61, 19.772], [10.992, 5.597, 19.673], [4.107, 0.862, 19.111], [4.426, 8.994, 23.374], [7.09, 0.251, 22.272], [8.205, 2.003, 21.975], [5.678, 5.501, 21.79], [7.09, 7.249, 22.273], [9.298, 1.715, 18.497], [5.721, 0.248, 23.747], [3.826, 5.971, 18.796], [8.536, 3.751, 23.791], [11.007, 8.858, 19.594], [6.881, 3.73, 20.128], [1.686, 3.825, 20.149], [8.203, 9.001, 21.977], [4.929, 0.667, 16.166], [4.426, 1.994, 23.374], [9.682, 2.0, 23.355], [10.975, 7.25, 23.722], [8.534, 0.252, 23.79], [10.931, 5.499, 21.767], [4.425, 5.495, 23.372], [5.677, 9.0, 21.791], [9.7, 7.127, 19.632], [3.291, 0.746, 17.352], [3.278, 7.244, 23.791], [3.608, 9.176, 17.29], [3.278, 3.745, 23.79], [5.721, 7.246, 23.748], [1.846, 0.245, 22.255], [6.078, 4.817, 17.835], [2.89, 7.261, 17.484], [1.846, 3.744, 22.252], [6.515, 1.943, 14.346], [3.277, 0.244, 23.795], [6.455, 5.793, 16.05], [9.682, 5.498, 23.355], [5.747, 2.616, 16.123], [7.538, 3.688, 16.176], [10.976, 3.746, 23.723], [9.805, 4.06, 19.351], [10.973, 0.249, 23.723], [5.721, 3.748, 23.748], [6.817, 6.912, 20.009], [5.678, 2.001, 21.791], [7.007, 0.491, 20.101], [6.737, 9.054, 17.947], [7.857, 0.307, 18.178], [1.73, 7.296, 20.107], [2.96, 1.993, 21.976], [8.012, 7.638, 18.643], [1.845, 7.246, 22.252], [9.682, 8.999, 23.355], [5.578, 1.914, 19.779], [8.205, 5.5, 21.976], [2.14, 7.841, 13.31], [9.284, 9.398, 18.597], [8.536, 7.249, 23.789], [7.09, 3.75, 22.273], [10.931, 8.999, 21.767], [8.068, 6.301, 17.26], [1.769, 2.198, 18.17], [6.582, 1.995, 17.945], [3.042, 4.575, 14.908], [1.787, 0.702, 15.873], [5.512, 9.011, 16.298], [1.744, 2.98, 14.06], [7.788, 8.817, 13.743], [1.894, 3.836, 11.452], [4.825, 6.947, 16.551], [2.169, 6.676, 15.631], [1.134, 0.249, 20.01], [10.578, 8.353, 14.962], [0.352, 5.935, 13.862], [8.844, 2.599, 14.819], [3.032, 10.258, 10.938], [5.1, 2.159, 13.007], [3.857, 2.897, 16.941], [10.414, 9.923, 16.275], [5.201, 4.413, 15.126], [8.029, 3.726, 18.278]]}, "run_times": ["melt and quench of 2 cells with the learned potential PET-MAD, 64 runs (162 atoms): 2,066 to 5,110 s each on 4 vCPUs (AMD EPYC, Intel Xeon).", "r²SCAN relaxation in VASP, 114 runs (162 atoms): 1,235 to 19,064 s each on 16 vCPUs (AMD EPYC, Intel Xeon).", "HSE06 single point in VASP, 3 runs (162 atoms): 1,603 to 1,974 s each on 16 vCPUs (AMD EPYC)."]}